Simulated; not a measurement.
{"formula": "LaAg3P2S8", "space_group": "C2/c", "property": "point defect", "of": {"defect": "Sr on Ag's site", "site": ["Ag", "8f", 0.1488, 0.1105, 0.7663]}, "method": {"name": "r²SCAN supercell at one k-point, searched from several starting structures in PBEsol, corrected for its size, and set against HSE06's band edges", "program": "VASP 6.6.1, with our DFT code for the band edges and the permittivity, and pydefect 0.10.1 for the correction"}, "notes": ["This Sr has its usual valence at a charge of +1, so at −1 the last electrons may be trapped on the host's atoms beside it. Only the nearest neighbours are listed, so longer bonds may be left out. HSE06 often makes so wide a gap too narrow, by a few tenths of an eV or, in the widest, by over 2 eV, so levels may lie further from one edge or both than is given, and one just inside the true gap may be missed. The edges' error also passes into the formation energies of charged states, and of those with a shallow or localised carrier.", "The remaining notes are on the crystal's structure and ground state.", "r²SCAN puts Cu's and Ag's filled d levels too high, so such a compound's gap is typically 0.6 to 1.1 eV too narrow, and can close."], "caution": "Some of these results are doubtful; see the notes after them.", "values": {"host_band_gap_eV": 3.04, "stable_charges": null, "transition_levels": [{"charges": "+1/0", "above_valence_band_eV": null, "below_conduction_band_eV": null}], "formation_energy_with_fermi_level_at_valence_band_top_eV": {"+1": -0.22, "0": null}, "formation_energy_with_fermi_level_in_mid_gap_eV": 1.3, "growth_for_these_energies": {"favours_the_defect": "most", "chemical_potentials_from_elements_at_0_K_eV": {"Sr": -5.17, "Ag": -0.2}, "in_equilibrium_with": ["the phases into which the crystal would decompose, in its place", "solid Ag₃PS₄ from the Materials Project", "solid Ag₇PS₆ from the Materials Project", "solid Sr₂P₂S₆ from the Materials Project"]}, "unpaired_electrons": {"+1": 0, "0": 1}}, "structure": {"cell": {"a": 16.995, "b": 9.477, "c": 9.63, "beta": 123.26}, "sites": [["Ag", "4e", 0, 0.0688, 0.25], ["Ag", "8f", 0.1488, 0.1105, 0.7663], ["La", "4e", 0, 0.4631, 0.25], ["P", "8f", 0.1003, 0.2504, 0.0679], ["S", "8f", 0.0402, 0.3131, 0.5756], ["S", "8f", 0.1256, 0.0516, 0.0173], ["S", "8f", 0.1391, 0.2494, 0.3094], ["S", "8f", 0.172, 0.3988, 0.0269]], "relaxed_in": "r²SCAN", "starting_structure": "a guess, made by putting other elements into another crystal's structure, and relaxing or resizing it with learned potentials"}, "ground_state": {"method": "r²SCAN", "program": "our DFT code", "energy_above_hull_meV_per_atom": 12, "magnetic_order": "none"}, "notes_on_the_results": {"notes": ["Charges from +1 to −1 were calculated, in a supercell of 56 atoms whose images lie 9.5 Å apart. There, at one mean-value k-point, away from Γ, VASP relaxed 13 defect structures with PBEsol, and then, with r²SCAN, the best at each charge that the defect held. A relaxation stops, often at its first step in the second functional, once it is predicted to gain under 4 meV more in the first or 8 meV in the second, and that gain is counted. One that runs out of steps may have up to 50 meV left. The size correction (after Kumagai and Oba) uses a static permittivity of 7.1 to 12.4 by axis. Of two sites it is on the one that is lowest at a charge of +1, by 0.68 eV in PBEsol. Its other charges were started only there, and on another site its levels may differ.", "Aligned by the mean electrostatic potential, HSE06's valence-band top lies 0.47 eV below r²SCAN's, and its conduction-band bottom 0.27 eV above r²SCAN's, whose gap is 2.30 eV with the supercell's settings. Unless it is said below, a deep level stays put while those edges move, so its depth changes by that edge's shift.", "At a charge of +1, it has 6 S at 2.80 to 3.22 Å and 1 Ag at 3.29 Å, where Ag had 4 S at 2.57 to 2.71 Å and 1 Ag at 2.98 Å. At a charge of −1, it has 6 S at 2.86 to 3.17 Å and 1 Ag at 3.31 Å, where Ag had 4 S at 2.57 to 2.71 Å and 1 Ag at 2.98 Å, and one Ag atom has moved 1.3 Å off its site.", "These energies put the crystal 12 meV per atom above its competing phases of other formulas, which is within the functional's error, so it is taken as level with them, which narrows the chemical potentials' range or fixes them.", "The following capture's numbers are only for information, and aren't settled, since the energy of one of its two charges isn't. At a charge of 0 the defect can capture a hole from the valence-band top, which frees 2.32 eV. The atoms then move, by 6.5 amu^½ Å in mass-weighted distance, and give 1.21 eV to phonons, so the emission peaks at 1.11 eV. Of that relaxation, 0.13 eV is the correction for the cell's size, mostly for the ions' polarisation beyond it. The motion and its forces are only those within the cell. By the forces that set off that motion, the phonons' mean energy is 24 meV, and so the Huang–Rhys factor is 50. That makes the band 0.40 eV wide at half its height in the cold, and 0.61 eV at 300 K. The two states' parabolas cross 0.25 eV up, which is the classical barrier to capture without light. Any error in HSE06's gap passes into these energies. This capture is at the level (+1/0), 2.32 eV above the valence-band top and 0.72 eV below the conduction-band bottom. That isn't among the levels above, since the state at a charge of 0 misses being stable by 0.10 eV where it comes nearest. In that state the electron traps itself. 26% of its orbital is on one P, with 43% in all on two S nearby. The P's 4 bonds to S, of 2.02 to 2.07 Å, lengthen by between 0.03 and 0.36 Å.", "Much of the conduction-band bottom lies on La, whose 4f levels r²SCAN misplaces, so the defect's levels are less sure than usual.", "The charge 0 misses being stable by 0.10 eV. But its electron is taken to move with the conduction-band bottom from r²SCAN to HSE06, which adds 0.27 eV, while those at −1 aren't, in much the same structure. So it may be stable, and its energy and levels aren't settled. Whether a charge more negative than 0 is stable isn't known, since that turns on an energy that this method can't give.", "These numbers aren't settled, and are only for information. The charges that came out stable are +1 and −1. With the Fermi level at the valence-band top, the formation energy came out at 2.11 eV at a charge of 0 and 4.22 eV at −1. A localised carrier's energy is from an orbital of the distorted cell without it, and moves with its band edge from r²SCAN to HSE06. Counted from the valence-band top, the runs put the level (+1/−1) at 2.22 eV.", "With the Fermi level less than 0.22 eV above the valence-band top its energy is below zero, so it would form until it had pushed the Fermi level back."], "on_the_method": {"known_error": "Twenty donors' levels were 0.15 eV from measured ones on average, but the seven deeper than 0.1 eV were 0.4 off and the worst 1.4; formation energies were 0.5 eV off for Schottky and Frenkel pairs, nearly all in halides, and a like calculation of neutral oxygen vacancies was 0.8 eV off."}}, "run_times": {"this_property": ["Our DFT code, r²SCAN single point (28 atoms, 16 k-points): 10 s on 4 vCPUs (AMD EPYC).", "Our DFT code, HSE06 single point with band energies (28 atoms, 16 k-points, bands at 4 k-points): 3.6 min on 32 vCPUs (Intel Xeon).", "Our DFT code, r²SCAN single point with band energies (28 atoms, 3×3×3 k-mesh, bands at 4 k-points): 15 s on 16 vCPUs (Intel Xeon).", "Our DFT code, r²SCAN DFPT Γ-point phonons, permittivity and Born charges with their ground state (28 atoms, 3×3×3 k-mesh, further k-points of its own for the field's response): 4.0 min on 16 vCPUs (Intel Xeon).", "pydefect, finite-size charge corrections, 20 runs: 2 to 3 s each on 4 vCPUs (AMD EPYC), summing to 52 s.", "Its runs, timed or not, include those on the perfect crystal, and any on an element, but not those behind its hull of competing phases."]}}